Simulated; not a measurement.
{"formula": "C16H18N4O2", "space_group": "P-1", "property": "band gap", "method": {"name": "HSE06, without phonons or spin–orbit coupling, but for the values that name the coupling", "program": "dft", "known_error": "In our tests on crystals of molecules or rare-gas atoms, HSE06's gap was 2 to 4.6 eV narrower than our G₀W₀'s and 3.8 narrower than one measured band gap, though 0.3 above one edge of absorption."}, "notes": ["Coordinates of k are in the reciprocal axes of the conventional cell."], "values": {"band_gap_eV": 4.65, "gap_type": "indirect", "valence_top_at": "zone-boundary point k = (0.5, 0, 0)", "conduction_bottom_at": "zone-boundary point k = (0, 0.5, 0)", "least_direct_gap_eV": 4.7, "least_direct_gap_at": "zone-boundary point k = (0, 0.5, 0)", "band_gap_with_spin_orbit_eV": 4.65}, "structure": {"cell": {"a": 5.197, "b": 7.025, "c": 9.593, "alpha": 82.39, "beta": 76.97, "gamma": 82.19}, "sites": [["C", "2i", 0.0242, 0.2769, 0.3081], ["C", "2i", 0.0234, 0.7588, 0.4021], ["C", "2i", 0.0549, 0.7793, 0.2416], ["C", "2i", 0.203, 0.6511, 0.5985], ["C", "2i", 0.2152, 0.171, 0.5131], ["C", "2i", 0.2371, 0.1851, 0.3656], ["C", "2i", 0.3798, 0.7739, 0.0129], ["C", "2i", 0.3981, 0.5709, 0.9687], ["H", "2i", 0.0329, 0.2934, 0.1932], ["H", "2i", 0.2022, 0.5184, 0.0024], ["H", "2i", 0.2345, 0.8725, 0.9646], ["H", "2i", 0.3711, 0.5718, 0.6381], ["H", "2i", 0.3764, 0.1081, 0.5644], ["H", "2i", 0.4172, 0.1259, 0.2961], ["H", "2i", 0.4552, 0.7557, 0.2232], ["H", "2i", 0.4497, 0.5788, 0.8512], ["H", "2i", 0.4275, 0.1697, 0.0225], ["O", "2i", 0.1405, 0.1996, 0.815], ["N", "2i", 0.2304, 0.672, 0.4558], ["N", "2i", 0.3069, 0.7755, 0.1679]], "relaxed_in": "r²SCAN+rVV10", "starting_structure": "a measured one from the Crystallography Open Database"}, "ground_state": {"method": "r²SCAN+rVV10", "program": "dft", "energy_above_hull_meV_per_atom": 162, "band_gap_eV": 3.55, "magnetic_order": "none"}, "notes_on_the_results": {"notes": ["Spin–orbit coupling doesn't change the gap in r²SCAN on this structure, and so is taken not to change HSE06's.", "The remaining notes are on the crystal's structure and ground state.", "Its volume ends 8% smaller than in the measured structure from which it began. The calculation leaves out thermal and zero-point expansion."]}, "run_times": {"this_property": ["HSE06 single point with band energies (40 atoms, 18 k-points, bands at 6 k-points): 17 s on 16 vCPUs (AMD EPYC).", "r²SCAN single point, 2 runs (40 atoms): 6 s (32 k-points) and 15 s (126 k-points) on 16 vCPUs (AMD EPYC).", "r²SCAN single point with band energies, 2 runs (40 atoms, 32 k-points): 5 s (bands at 7 k-points) and 15 s (bands at 116 k-points) on 16 vCPUs (AMD EPYC).", "r²SCAN+SOC single point with band energies (40 atoms, 32 k-points, with a search for the band edges over many further k-points): 18 s on 16 vCPUs (AMD EPYC).", "Together these used 20 vCPU-minutes.", "Of these, the runs added for a study of the band edges with spin–orbit coupling (methods run: r²SCAN, r²SCAN+SOC) used 16 vCPU-minutes.", "A calculation may also rest on runs that weren't added for it."]}}